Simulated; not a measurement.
{"formula": "InPuF6", "space_group": "Fm-3m", "property": "orbital make-up of the electronic states", "method": {"name": "r²SCAN+U (U = 1 eV on Pu), with Löwdin's projections of the states", "program": "dft", "known_error": "We haven't tested it with a U on an f shell, and without a U another choice of orbitals often changes a share by 10 to 60% of itself, and typically moves a centre by 0.1 eV, or by 0.3 for an early metal's d and 0.7 for a metal's p."}, "notes": ["The DFT code projects the states on free atoms' orbitals, made orthogonal by Löwdin's method, and our own script averages over energy, so counts and shares are approximate.", "A shell's centre is the mean energy of the middle 80% of its filled states, over all its element's atoms, and its marks are the means around their 10% and 90% points. Its count includes its share of the bonds, so a formally empty shell has one too.", "What a shell has below the lowest energy that is counted, as in the 2s bands of N, O and F, is left out, so its count can be short.", "Energies are from the valence-band top, and states are counted down to −12 eV, or −17 for In 5s. A shell may have gaps between its marks, so its centre is a mean and needn't be a level. Weight in a distant band can pull a mark far out, and the centre too.", "The U lowers the filled states of the shell that it acts on and raises the empty ones, so these figures depend on its size.", "In reality the 5f states of Pu are much changed by spin–orbit coupling and by correlation, which are left out, so their figures are only a rough guide.", "The shares of the highest filled and the lowest empty state are means over any states that are degenerate with them. Those within 0.3 eV can differ, since a flatter band nearby can outweigh that state.", "The rest of the states lies in shells that aren't named, such as most elements' outer s, or in no orbital, as between the atoms. Most metals' empty p shells aren't projected on, so their neighbours' counts and shares take in part of that weight.", "The d shell of Pu is wide enough to take in part of the neighbours' states, so its weight in the filled states can be too high.", "These states are calculated without spin–orbit coupling, which would split In 5p.", "The remaining notes are on the crystal's structure and ground state.", "With spin–orbit coupling a gap in r²SCAN+U is usually too narrow, so it needn't be nearer the real one than the gap without.", "r²SCAN+U can choose the wrong magnetic order, or give one to a crystal that really has none."], "caution": "The crystal's structure or ground state is in some doubt; see the notes after the results.", "values": {"filled_shells": {"In 5s": {"electrons_per_atom": 0.4, "centre_eV": -8.03, "lower_mark_eV": -8.2, "upper_mark_eV": -7.6}, "In 5p": {"electrons_per_atom": 0.5, "centre_eV": -6.4, "lower_mark_eV": -6.9, "upper_mark_eV": -5.2}, "Pu 6d": {"electrons_per_atom": 0.8, "centre_eV": -5.58, "lower_mark_eV": -6.9, "upper_mark_eV": -5.0}, "Pu 5f": {"electrons_per_atom": 5.2, "centre_eV": -0.41, "lower_mark_eV": -2.6, "upper_mark_eV": 0.0}, "F 2p": {"electrons_per_atom": 5.5, "centre_eV": -5.19, "lower_mark_eV": -6.8, "upper_mark_eV": -4.5}}, "shares_within_0.3_eV_of_the_valence_band_top_percent": {"Pu 5f": 96, "F 2p": 3, "the rest": 1}, "shares_within_0.3_eV_of_the_conduction_band_bottom_percent": {"Pu 5f": 91, "F 2p": 3, "In 5s": 2, "the rest": 3}, "shares_of_the_highest_filled_state_percent": {"Pu 5f": 100}, "shares_of_the_lowest_empty_state_percent": {"Pu 5f": 87, "In 5s": 6, "F 2p": 2, "Pu 6d": 1, "the rest": 4}, "other_spins_edge_below_the_valence_band_top_eV": 4.35, "other_spins_edge_above_the_conduction_band_bottom_eV": 0.32, "top_and_bottom_have_opposite_spins": false}, "structure": {"cell": {"a": 8.738}, "sites": [["In", "4a", 0, 0, 0], ["Pu", "4b", 0.5, 0.5, 0.5], ["F", "24e", 0.2375, 0, 0]], "relaxed_in": "r²SCAN+U (U = 1 eV on Pu)", "starting_structure": "a calculated one from the Alexandria database"}, "ground_state": {"method": "r²SCAN+U", "program": "dft", "energy_above_hull_meV_per_atom": 98, "magnetic_order": "ferromagnetic", "kind_of_order_is_decided_in_this_method": false}, "notes_on_the_results": {"notes": ["The remaining notes are on the crystal's structure and ground state.", "The ground state's moments on plutonium are the spins alone, without the orbital moments that spin–orbit coupling brings. The real moments on plutonium, and their order, may be quite different, or they may vanish.", "The magnetic order is undecided, since the lowest states are too close to rank with confidence.", "The gap depends on the order: in r²SCAN+U and on the same k-points, another state, with opposed spins and no net moment, has a gap that is 0.08 eV wider.", "An order of the f orbitals strains the crystal by up to 0.4% and shifts atoms by up to 0.02 Å, which is averaged out in the structure that is given.", "The electrons with a U may settle in several states, and this is the lowest that a search found in this cell."]}, "run_times": {"this_property": ["r²SCAN+U single point with density of states (8 atoms, 6×6×6 k-mesh, 13×13×13 k-mesh for the density of states, spin-polarised): 30 s on 16 vCPUs (Intel Xeon)."]}}